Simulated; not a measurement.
{"fragment": "C2H4", "formula": "C2H4", "face": "NiSi₂(111)", "about": "Part of a network of reactions for the thermal atomic layer deposition of NiSi2 on itself. The slab was cut from the crystal at rev-vdW-DF2's lattice (a = 5.437 Å), and is 10.9 Å thick, with its lowest 50% of atoms held and Si outermost. In rev-vdW-DF2 it had the lowest surface energy of 18 endings of 9 low-index faces that aren't polar, each in its smallest cell, at chemical potentials midway between those of the film's equilibria with its two neighbouring solids. In rev-vdW-DF2's tests of this slab with Cl, CO and an adatom, a finer k-mesh than the energies' moved an energy of adsorption by up to 0.02 eV (2.5%), a wider cell (where the site was the same) by 0.009 eV (1.1%), and more held layers by 0.01 eV (1.2%), where the percentages are of those energies' mean size.", "method": "Plane-wave PAW DFT. rev-vdW-DF2 made the structures and vibrations, from starts that learned potentials proposed, and r²SCAN+rVV10, optB88-vdW and RPBE are single points on those structures. optB88-vdW is close kin to rev-vdW-DF2, so their agreement shows little, and RPBE has no dispersion, so it binds large fragments too weakly. A star marks what is adsorbed. Each fragment is alone in its cell on a clean face, where a film that grows is crowded and rough. Energies are electronic, with no zero-point energy unless they say so. The slab is Ni36Si72, with its lowest 54 atoms held, in a cell of 1.15 nm² by 27.5 Å, with a dipole correction. Its k-mesh is 2×2 shifted for structures and 3×3 shifted for energies, which are extrapolated from a Gaussian smearing of 0.2 eV. Each energy had a search for lower electronic states. rev-vdW-DF2's also tested for a magnet, and the other methods have spin only where it found one. Free molecules and solids were relaxed in rev-vdW-DF2 too, in cells and meshes of their own, and each method has one cutoff for them and the slab. Atoms count as bonded within 1.22 times the sum of their covalent radii plus 0.1 Å, and hollows of different stacking aren't told apart. Wavenumbers are with the slab held still, so by the reduced mass the stretch of a bond to one of its atoms is too low, by up to about half where that atom is much the lighter.", "search": "The learned potential PET-MAD relaxed 40 starts, which were made by docking it at random sites. It then tried 16 changes to the lowest. Another learned potential relaxed 96 more starts. DFT relaxed 2 of the proposed structures.", "known_errors": ["Against 9 binding energies of H, O and small molecules on Ru, Rh and Ir, derived from measurements, the mean absolute error was 0.33 eV (29% of the mean size) in rev-vdW-DF2, 0.49 (43%) in r²SCAN+rVV10, 0.33 (29%) in optB88-vdW and 0.29 (25%) in RPBE. In rev-vdW-DF2, all of them were too strong. RPBE's error is mostly that of NH₃ and two alkanes, which it binds too weakly or not at all. In rev-vdW-DF2, 7 differences between them of over 0.2 eV (0.61 on average) were 25% off, and 100% had the right sign. So rev-vdW-DF2 missed our pass mark (0.2 eV and 25%, with differences under 50% off and 85% right in sign). Trends between faces are barely tested. No measured case had a halogen, a precursor or a large ligand, or was on Mo or a compound.", "A random 75 early fragments were searched again, about three times as hard and from another seed. In rev-vdW-DF2 that found a state over 0.1 eV lower (3% of a mean formation energy) in 6 of them, by at most 0.8 eV. The larger ones among them had had about 50 to 65 starts on PET-MAD, where later ones have 112."], "adsorption_energy_eV": {"reaction": "C2H4(g) → C2H4*", "rev-vdW-DF2": -1.13, "r²SCAN+rVV10": -1.31, "optB88-vdW": -1.15, "RPBE": -0.57, "range": "0.74 eV, 71% of their mean size (0.18 eV without RPBE)", "signs": "agree"}, "formation_energy_eV": {"reaction": "2 CH4(g) → C2H4* + 2 H2(g)", "rev-vdW-DF2": 1.22, "r²SCAN+rVV10": 1.3, "optB88-vdW": 1.17, "RPBE": 1.86, "range": "0.69 eV, 50% of their mean size (0.13 eV without RPBE)", "signs": "agree"}, "desorption": {"about": "Whole, by detailed balance with an ideal gas, assuming that every collision sticks with no barrier, on 15 sites a nm². It may react sooner. The adsorbate's atoms vibrate harmonically on a rigid slab, with imaginary modes and those under 50 cm⁻¹ raised to that, which understates the entropy of what is loosely bound.", "°C": [200, 300, 400], "rev-vdW-DF2_zero_point_change_on_adsorbing_eV": 0.06, "free_energy_of_adsorption_at_10_Pa_eV": {"rev-vdW-DF2": [0.12, 0.37, 0.62], "r²SCAN+rVV10": [-0.06, 0.2, 0.45], "optB88-vdW": [0.11, 0.36, 0.61], "RPBE": [0.68, 0.94, 1.19]}, "log10_rate_constant_per_s": {"rev-vdW-DF2": [5.5, 7.4, 8.8], "r²SCAN+rVV10": [3.6, 5.9, 7.4], "optB88-vdW": [5.3, 7.3, 8.7], "RPBE": [11.5, 12.4, 13.0], "range": [7.9, 6.5, 5.6], "range_without_RPBE": [1.9, 1.5, 1.4]}}, "in_rev-vdW-DF2": {"bonded": "C to 1 Si (×2)", "bonds_to_the_slab_Å": {"C1–Si(s)": [1.95], "C4–Si(s)": [1.96]}, "own_bonds_Å": {"C1–H2": 1.1, "C1–H3": 1.1, "C1–C4": 1.57, "C4–H5": 1.1, "C4–H6": 1.1}, "bader_charge_e": -1.13, "bader_charges_e": {"C1": -0.6, "H2": 0.01, "H3": 0.02, "C4": -0.59, "H5": 0.02, "H6": 0.02}, "work_function_eV": {"clean": 4.74, "with_it": 4.48}, "largest_move_of_a_slab_atom_Å": 0.28, "wavenumbers_cm-1": "92 130 262 435 546 607 699 884 1035 1070 1151 1190 1372 1381 2920 2935 2967 2990", "poses_and_their_eV_above_it_on_the_structures_mesh": [["C to 1 Si (×2)", 0.0], ["no bond to the slab", 0.87]], "structure_Å": "C1 0.00 0.00 1.80; H2 0.99 -0.29 2.19; H3 -0.41 0.77 2.48; C4 -0.95 -1.25 1.81; H5 -0.53 -2.02 2.48; H6 -1.93 -0.97 2.21; Si(s) 0.40 0.84 0.08; Si(s) -1.32 -2.14 0.10"}, "run_times": ["a search for a fragment's poses with the learned potential PET-MAD (114 atoms): 351 s on 16 vCPUs (AMD EPYC).", "relaxations with a learned potential, and not DFT (114 atoms): 14 s on one shared H100.", "rev-vdW-DF2 relaxation of a slab, 3 runs (108 to 114 atoms): 33 to 297 s each on 16 vCPUs (AMD EPYC).", "rev-vdW-DF2 single point on a slab, with a search for lower electronic states, 3 runs (108 to 114 atoms): 26 to 305 s each on 16 vCPUs (AMD EPYC).", "r²SCAN+rVV10 single point on a slab, with a search for lower electronic states, 2 runs (108 to 114 atoms): 128 to 416 s each on 16 vCPUs (AMD EPYC).", "optB88-vdW single point on a slab, with a search for lower electronic states, 2 runs (108 to 114 atoms): 47 to 56 s each on 16 vCPUs (AMD EPYC).", "RPBE single point on a slab, with a search for lower electronic states, 2 runs (108 to 114 atoms): 45 to 75 s each on 16 vCPUs (AMD EPYC).", "rev-vdW-DF2 force constants of an adsorbate by finite differences in the DFT code (114 atoms): 839 s on 16 vCPUs (AMD EPYC)."]}